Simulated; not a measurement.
{"formula": "BiCuS2", "space_group": "Pnma", "property": "self-trapping of a carrier as a small polaron", "of": {"carrier": "hole"}, "method": {"name": "r²SCAN+rVV10 supercell at one k-point, searched from several distortions in PBEsol, with the carrier's self-interaction avoided by taking its energy from an orbital of the distorted, neutral cell and its forces from a run with a twentieth of it, and corrected for the cell's size", "program": "VASP 6.6.1, with our DFT code for the permittivities, and pydefect 0.10.1 for the correction", "known_error": "In 34 cases in oxides and halides, of which only three were free holes, it agreed with measurement on whether a carrier traps itself."}, "notes": ["The values leave out spin–orbit coupling.", "The remaining notes are on the crystal's structure and ground state.", "r²SCAN+rVV10 puts Cu's and Ag's filled d levels too high, so such a compound's gap is typically 0.6 to 1.1 eV too narrow, and can close.", "With spin–orbit coupling a gap in r²SCAN+rVV10 is usually too narrow, so it needn't be nearer the real one than the gap without."], "values": {"trapping_energy_eV": null}, "structure": {"cell": {"a": 6.18, "b": 3.891, "c": 14.362}, "sites": [["Bi", "4c", 0.2323, 0.25, 0.0623], ["Cu", "4c", 0.2443, 0.25, 0.8285], ["S", "4c", 0.1389, 0.25, 0.4011], ["S", "4c", 0.377, 0.25, 0.6804]], "relaxed_in": "r²SCAN+rVV10", "starting_structure": "a measured one from the Crystallography Open Database"}, "ground_state": {"method": "r²SCAN+rVV10", "program": "our DFT code", "energy_above_hull_meV_per_atom": 0, "magnetic_order": "none"}, "notes_on_the_results": {"notes": ["The supercell has 64 atoms, and its images lie 9.9 Å apart. In that cell, at one mean-value k-point, away from Γ, VASP relaxed seven starting distortions with PBEsol, in which none gave a state that counts as trapped, and then the likeliest of them with r²SCAN+rVV10. In r²SCAN+rVV10, at that k-point, the undistorted cell's highest filled orbital is 57% on Cu, 37% on S and 6% on Bi, counting only what lies within spheres about the atoms. The hole's level is the energy of the highest filled orbital of the distorted, neutral cell.", "Self-trapping energy: not settled, since the hole keeps mostly to one part of the cell, but no two atoms hold a fifth of its orbital, which is the least that counts as localised here.", "No starting structure that finished left the hole localised."]}, "run_times": {"this_property": ["Our DFT code, r²SCAN single point, 2 runs (16 atoms): 7 s (24 k-points) and 14 s (112 k-points) on 4 vCPUs (AMD EPYC).", "Our DFT code, r²SCAN single point with band energies, 2 runs (16 atoms, 80 k-points): 9 s (bands at 52 k-points) and 12 s (bands at 103 k-points) on 16 vCPUs (AMD EPYC).", "Our DFT code, r²SCAN single point with band energies (16 atoms, 80 k-points, bands at 22 k-points): 16 s on 4 vCPUs (AMD EPYC).", "Our DFT code, r²SCAN DFPT Γ-point phonons, permittivity and Born charges with their ground state (16 atoms, 80 k-points, 288-point k-mesh for the density and further k-points of its own for the field's response): 4.0 min on 16 vCPUs (AMD EPYC)."]}}